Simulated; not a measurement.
{"formula": "TlIn4I5", "space_group": "R-3m", "property": "refractive index and optical absorption", "method": {"name": "r²SCAN+rVV10 by independent particles, moved to HSE06's gap, without excitons, local fields, phonons or spin–orbit coupling", "program": "dft", "known_error": "In our tests on 54 crystals with direct gaps over 1.2 eV, it missed the refractive index measured below the gap by 3% on average, while Abbe numbers were about a quarter too high, and absorption near the edge was often only half the measured."}, "notes": ["The onsets share the error of HSE06's gap. In our tests on 31 oxides and halides of Zn, Cd, Ga, In, Ge, Sn or Sb, HSE06's gap was nearly always narrower than the measured one, by 0.55 eV on average.", "In our tests on five halides of Tl or Pb, HSE06's gap with the coupling was 0.4 to 1.0 eV narrower than the measured one.", "Coordinates of k are in the reciprocal axes of the conventional cell.", "The remaining notes are on the crystal's structure and ground state.", "Without spin–orbit coupling, the gap in r²SCAN+rVV10 of a halide of Tl or Pb is typically about 10% too narrow."], "caution": "Some of these results are doubtful; see the notes after them.", "structure": {"cell": {"a": 4.877, "c": 59.663}, "sites": [["Tl", "3a", 0, 0, 0], ["In", "6c", 0, 0, 0.1998], ["In", "6c", 0, 0, 0.4006], ["I", "3b", 0, 0, 0.5], ["I", "6c", 0, 0, 0.1004], ["I", "6c", 0, 0, 0.2993]], "relaxed_in": "r²SCAN+rVV10", "starting_structure": "a calculated one from the Alexandria database"}, "values": {"refractive_index_at_long_wavelengths": 2.65, "electronic_permittivity": 7.04, "refractive_index_at_589_nm": 3.07, "refractive_index_at_589_nm_by_polarisation": {"across c": 3.08, "along c": 3.07}, "birefringence_at_long_wavelengths": 0.003, "birefringence_at_589_nm": 0.011, "abbe_number": null, "onset_of_direct_absorption_at_1_per_μm_eV": 1.74, "onset_above_band_gap_eV": 0.06, "onset_of_direct_absorption_at_10_per_μm_eV": 2.69, "direct_absorption_at_589_nm_per_μm": 3.2, "efficiency_of_an_ideal_solar_cell_0.5_μm_thick_by_direct_absorption_percent": 26.1}, "ground_state": {"method": "r²SCAN+rVV10", "program": "dft", "energy_above_hull_meV_per_atom": 54, "magnetic_order": "none"}, "notes_on_the_results": {"notes": ["Every transition is moved up by 0.32 eV, which makes the least direct gap 1.69 eV, as in HSE06. That is also its band gap, to within 0.02 eV.", "The transition across r²SCAN+rVV10's least direct gap, at the zone-boundary point k = (0, 0, 1.5), is allowed: its Kane energy 2|p|²/m is 1.03 eV, as a mean over polarisations (0.00 across c and 3.1 along c).", "Up to 9 eV, the mean ε₂, smoothed by 0.1 eV, has peaks of 13 at 3.9 eV and 4.7 at 7.4 eV.", "Light of 589 nm lies above the direct gap, so the index there is the real part of a complex one, which we haven't tested and which can change fast with the wavelength. The mean index rises by 0.2936 from 656 to 486 nm, for an Abbe number of 7.1, which doesn't count, since the crystal absorbs at or near those wavelengths.", "Sunlight (AM1.5G) offers 23.0 mA/cm² above the band gap of 1.68 eV, of which a film 500 nm thick on a mirror, with no reflection at its front, absorbs 20.5. With only the radiative loss of a perfect absorber with that gap, a film's efficiency would be 26.1%.", "Spin–orbit coupling, which is left out, narrows the least direct gap by 0.10 eV, and may move the onsets by as much."]}, "run_times": {"this_property": ["HSE06 single point with band energies (10 atoms, 49 k-points, bands at 4 k-points): 87 s on 16 vCPUs (Intel Xeon).", "r²SCAN+rVV10 single point with independent-particle optics (10 atoms, 49 k-points, 144 bands, k·p interpolation between the k-points): 2.6 min on 4 vCPUs (Intel Xeon).", "r²SCAN+rVV10 single point with independent-particle optics (10 atoms, 49 k-points, 1 k-point for the optics, 19 empty bands): 49 s on 4 vCPUs (Intel Xeon).", "Together these used 37 vCPU-minutes."]}}